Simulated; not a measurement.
{"formula": "Mg14ZnMnO16", "space_group": "P4/mmm", "property": "orbital make-up of the electronic states", "method": {"name": "r²SCAN+U (U = 1.7 eV on Mn), with Löwdin's projections of the states", "program": "our DFT code", "known_error": "In our tests on eleven compounds of Cr to Ni, VASP's U, which acts on other orbitals than our DFT code's, gave the d states 1 to 9 points more of the valence edge, in one made the lowest empty state another band's, and moved the d states' centre up by up to 0.4 eV and the anion's p down by up to 0.6 in the five where those were compared, while another choice of orbitals often changes a share by 10 to 60% of itself."}, "notes": ["Our DFT code projects the states on free atoms' orbitals, made orthogonal by Löwdin's method, and our own script averages over energy, so counts and shares are approximate.", "A shell's centre is the mean energy of the middle 80% of its filled states, over all its element's atoms, and its marks are the means around their 10% and 90% points. Its count includes its share of the bonds, so a formally empty shell has one too.", "What a shell has below the lowest energy that is counted, as in the 2s bands of N, O and F, is left out, so its count can be short.", "In our tests against measurement (in arXiv:1505.05245 and arXiv:2007.11150), r²SCAN put the d states of Zn and Cd 1.6 to 3.2 eV too high.", "Energies are from the valence-band top, and states are counted down to −12 eV, or −17 for Zn 3d. A shell may have gaps between its marks, so its centre is a mean and needn't be a level. Weight in a distant band can pull a mark far out, and the centre too.", "The U lowers the filled states of the shell that it acts on and raises the empty ones, so these figures depend on its size.", "The shares of the highest filled and the lowest empty state are means over any states that are degenerate with them. Those within 0.3 eV can differ, since a flatter band nearby can outweigh that state.", "The remaining notes are on the crystal's structure and ground state.", "In our tests on oxides of divalent Mn or Ni, the gap in r²SCAN with a U was mostly too narrow, by up to 1.8 eV.", "r²SCAN+U can choose the wrong magnetic order, or give one to a crystal that really has none."], "caution": "Some of these results are doubtful; see the notes after them.", "values": {"filled_shells": {"Zn 3d": {"electrons_per_atom": 9.9, "centre_eV": -5.99, "lower_mark_eV": -6.7, "upper_mark_eV": -3.7}, "Mn 3d": {"electrons_per_atom": 5.2, "centre_eV": -2.56, "lower_mark_eV": -5.5, "upper_mark_eV": -0.2}, "O 2p": {"electrons_per_atom": 5.5, "centre_eV": -3.93, "lower_mark_eV": -6.0, "upper_mark_eV": -2.5}}, "shares_within_0.3_eV_of_the_valence_band_top_percent": {"Mn 3d": 56, "O 2p": 39, "the rest": 4}, "shares_within_0.3_eV_of_the_conduction_band_bottom_percent": {"O 2p": 6, "the rest": 94}, "shares_of_the_highest_filled_state_percent": {"Mn 3d": 55, "O 2p": 41, "the rest": 4}, "shares_of_the_lowest_empty_state_percent": {"O 2p": 2, "the rest": 98}}, "structure": {"cell": {"a": 8.456, "c": 4.228}, "sites": [["Mg", "2e", 0, 0.5, 0.5], ["Mg", "4k", 0.2488, 0.2488, 0.5], ["Mg", "4l", 0.2497, 0, 0], ["Mg", "4n", 0.2477, 0.5, 0], ["Zn", "1b", 0, 0, 0.5], ["Mn", "1d", 0.5, 0.5, 0.5], ["O", "1a", 0, 0, 0], ["O", "1c", 0.5, 0.5, 0], ["O", "2f", 0, 0.5, 0], ["O", "4j", 0.2499, 0.2499, 0], ["O", "4m", 0.2519, 0, 0.5], ["O", "4o", 0.2427, 0.5, 0.5]], "relaxed_in": "r²SCAN+U (U = 1.7 eV on Mn)", "starting_structure": "a calculated one from the Materials Project"}, "ground_state": {"method": "r²SCAN+U", "program": "our DFT code", "energy_above_hull_meV_per_atom": 13, "magnetic_order": "antiferromagnetic"}, "notes_on_the_results": {"notes": ["The rest of the states lies in shells that aren't named, such as most elements' outer s, or in no orbital, as between the atoms. At the conduction-band bottom it is so large that the named shells are a poor description. Most metals' empty p shells aren't projected on, so their neighbours' counts and shares take in part of that weight."]}, "run_times": {"this_property": ["Our DFT code, r²SCAN+U single point with density of states (64 atoms, 48 k-points, 448-point k-mesh for the density of states, spin-polarised): 3.2 min on 16 vCPUs (AMD EPYC)."]}}